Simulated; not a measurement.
{"material": "amorphous In₆₈Sn₂₁Zn₁₁ oxide", "family": "amorphous oxide semiconductors", "design": {"base": "In", "second": "Zn", "second_percent": 11, "third": "Sn", "third_percent": 21, "fourth": null, "fourth_percent": 0}, "nominal_atomic_percent": {"In": 26.67, "O": 60.78, "Sn": 8.24, "Zn": 4.31}, "method": "One cell of this glass, which learned potentials quenched from the melt and DFT then relaxed. One cell's values scatter about the glass's. Springs kept the hot anions from pairing. So fast a quench leaves more disorder than a real glass has, and the composition may really crystallise or unmix. VASP then calculated the cells in r²SCAN+rVV10 at one k-point, without spin. A cell counts as relaxed if no force is over 0.15 eV/Å. A learned potential proposes how the ions follow a strain or a field, and directions in which it slides are pinned. That can leave one cell's modulus a fifth too high. The moduli are Voigt's averages, an upper bound. Neighbours are counted within 1.32 times the cation's usual distance to its three nearest anions, and their means are over the cations. The mean bond length averages each kind of bond's median. The formation energy is from the elements' crystals and molecules, whose runs had their own cutoff and k-meshes, with no correction. The electrons' responses are plain r²SCAN's. ε∞ is from our DFT code, by perturbation theory on a 3×3×3 mesh, with the cells as VASP had relaxed them. The ions' part of κ is VASP's, with Born charges from a finite field at one k-point. The spectrum is VASP's, of independent electrons on a 3×3×3 mesh, with the empty bands raised by HSE06's shift. Tauc's line is fitted where α is 30,000 to 200,000 per cm, and no gap is given where it ends well below the cells' lowest transitions. The index is at 633 nm, from our DFT code's ε∞, with that spectrum's dispersion.", "check_against_measurements": {"summary": "Against measurements on dense films and bulk glasses of oxides and oxynitrides, this method's mean error, and its root-mean-square error in a change, were: density 1% low and 5% (45 cases); Young's modulus 18% low and 21% (29 cases); index 1% high and 3% (34 cases); dielectric constant κ 3% low and 37% (76 cases); Tauc gap 13% low and 23% (31 cases, and 1 with no value). Over amorphous materials of all sorts, they were 1% high and 2% for 50 bond lengths, and 1% high and 13% for 53 coordination numbers. No formation energy or thermal conductivity was compared. Those cases had ε∞ from VASP's finite field at one k-point, so the index and κ with our DFT code's ε∞ haven't been compared with measurements.", "properties": {"density": {"bar": "met", "least_change_taken_as_resolved": "12%"}, "Young's modulus": {"bar": "missed, with an error in a change of 21% (23% among films), against a bar of 11% and 64% for predicting no change", "least_change_taken_as_resolved": "26%"}, "refractive index": {"bar": "missed, with an error in a change of 4.1% among films, against a bar of 3.5% and 19% for predicting no change", "least_change_taken_as_resolved": "7%"}, "dielectric constant κ": {"bar": "missed, with an error in a change of 37% (45% among films), against a bar of 15% and 90% for predicting no change", "least_change_taken_as_resolved": "57%"}, "mean bond length": {"bar": "missed, with an error in a change of 2.7% among films, against a bar of 2% and 22% for predicting no change", "least_change_taken_as_resolved": "4%"}, "mean coordination number": {"bar": "missed, with an error in a change of 13% (15% among films), against a bar of 10% and 69% for predicting no change", "least_change_taken_as_resolved": "17%"}}}, "atoms_in_the_cell": {"In": 26, "O": 59, "Sn": 8, "Zn": 4}, "density_g_per_cm3": 6.535, "youngs_modulus_gpa": 95.403, "mean_coordination": 5.289, "mean_bond_length_angstrom": 2.108, "formation_energy_ev_per_atom": -1.742, "static_dielectric_constant": 14.227, "refractive_index": 2.176, "bulk_modulus_gpa": 90.82, "shear_modulus_gpa": 36.003, "electronic_dielectric_constant": 4.401, "hse06_gap_between_levels_at_gamma_ev": 2.08, "failures": [], "structure_from_the_learned_potential": {"cubic_cell_side_angstrom": 10.94, "positions_angstrom": {"In": [[7.291, 5.139, 9.097], [2.572, 2.787, 7.301], [6.793, 5.748, 5.893], [8.161, 2.083, 0.715], [6.746, 10.739, 5.629], [0.768, 2.454, 4.566], [8.931, 2.637, 6.695], [8.181, 9.59, 0.615], [10.43, 7.555, 9.039], [4.65, 8.31, 4.133], [3.036, 6.229, 8.821], [5.75, 3.413, 3.79], [5.81, 0.465, 2.682], [8.52, 10.679, 8.427], [2.299, 10.506, 2.481], [2.59, 4.68, 1.903], [5.264, 3.498, 0.214], [5.814, 2.757, 7.323], [0.493, 10.844, 7.099], [9.32, 4.5, 3.602], [1.109, 7.466, 4.14], [10.701, 2.851, 9.333], [0.371, 10.423, 10.709], [5.595, 10.795, 10.37], [3.428, 10.935, 5.573], [9.686, 10.346, 3.36]], "O": [[3.266, 6.333, 0.011], [10.693, 5.697, 4.614], [7.564, 4.118, 7.142], [7.564, 0.419, 10.168], [9.948, 1.264, 7.967], [8.854, 5.758, 1.94], [1.822, 2.772, 9.132], [9.492, 3.023, 2.074], [10.198, 1.311, 0.005], [1.513, 8.583, 9.834], [6.617, 3.456, 1.772], [6.339, 1.525, 4.37], [5.766, 7.13, 2.422], [5.995, 3.387, 9.283], [1.586, 1.195, 5.941], [0.148, 6.786, 0.095], [2.691, 8.984, 3.964], [6.369, 6.484, 7.797], [3.596, 4.74, 7.555], [3.955, 4.564, 3.507], [9.572, 9.397, 10.051], [4.17, 1.574, 6.837], [2.281, 9.667, 6.842], [1.284, 3.363, 2.82], [10.126, 9.375, 7.568], [1.89, 6.56, 2.42], [10.53, 3.871, 7.467], [0.818, 9.315, 1.551], [6.033, 5.702, 0.08], [8.75, 10.429, 5.21], [9.778, 6.84, 7.044], [3.576, 8.804, 1.047], [7.991, 0.35, 1.959], [10.661, 8.85, 4.684], [8.849, 6.32, 9.82], [5.252, 4.032, 5.731], [4.875, 6.718, 5.387], [7.446, 9.272, 7.282], [5.249, 1.256, 0.87], [2.046, 6.547, 5.774], [1.788, 0.896, 0.848], [7.288, 4.85, 4.02], [5.013, 9.589, 6.023], [3.303, 3.386, 0.51], [6.212, 9.594, 3.596], [9.708, 2.806, 4.832], [8.754, 3.665, 10.248], [1.833, 3.94, 5.707], [1.04, 6.18, 8.37], [3.754, 0.57, 3.555], [6.289, 8.899, 10.902], [0.422, 3.927, 0.24], [8.935, 8.713, 2.285], [3.91, 0.247, 9.414], [7.297, 1.234, 7.142], [7.74, 7.461, 5.017], [1.35, 0.104, 9.007], [0.345, 0.765, 3.115], [4.151, 8.101, 8.779]], "Sn": [[0.314, 2.233, 1.506], [3.552, 5.189, 5.484], [5.012, 7.427, 0.539], [2.833, 9.642, 8.734], [9.81, 5.251, 0.3], [9.118, 8.487, 6.029], [0.356, 5.507, 6.56], [1.799, 7.701, 0.75]], "Zn": [[7.444, 8.017, 3.211], [5.706, 8.237, 7.437], [6.931, 5.491, 1.965], [2.819, 1.724, 10.379]]}}, "structure_relaxed_by_dft": {"cubic_cell_side_angstrom": 10.931, "positions_angstrom": {"In": [[7.276, 5.135, 9.089], [2.564, 2.768, 7.295], [6.789, 5.756, 5.897], [8.149, 2.074, 0.724], [6.741, 10.732, 5.629], [0.775, 2.454, 4.554], [8.922, 2.633, 6.691], [8.183, 9.582, 0.622], [10.418, 7.555, 9.031], [4.648, 8.308, 4.151], [3.056, 6.235, 8.814], [5.744, 3.418, 3.793], [5.819, 0.474, 2.675], [8.522, 10.669, 8.426], [2.322, 10.488, 2.456], [2.587, 4.687, 1.889], [5.269, 3.517, 0.22], [5.809, 2.743, 7.313], [0.481, 10.805, 7.04], [9.31, 4.494, 3.596], [1.107, 7.47, 4.141], [10.684, 2.821, 9.323], [0.375, 10.416, 10.686], [5.593, 10.785, 10.333], [3.418, 10.916, 5.547], [9.694, 10.332, 3.357]], "O": [[3.265, 6.339, 0.023], [10.682, 5.703, 4.607], [7.56, 4.121, 7.134], [7.563, 0.411, 10.161], [9.947, 1.25, 7.942], [8.849, 5.748, 1.932], [1.811, 2.758, 9.123], [9.485, 3.003, 2.083], [10.177, 1.297, 0.005], [1.515, 8.585, 9.837], [6.619, 3.448, 1.782], [6.347, 1.529, 4.372], [5.75, 7.134, 2.429], [5.966, 3.388, 9.267], [1.59, 1.184, 5.927], [0.15, 6.767, 0.095], [2.691, 8.992, 3.97], [6.332, 6.476, 7.805], [3.58, 4.731, 7.553], [3.948, 4.57, 3.498], [9.566, 9.377, 10.046], [4.166, 1.552, 6.826], [2.277, 9.631, 6.813], [1.291, 3.365, 2.808], [10.123, 9.344, 7.573], [1.875, 6.561, 2.423], [10.526, 3.871, 7.468], [0.8, 9.309, 1.564], [6.023, 5.706, 0.079], [8.749, 10.423, 5.211], [9.752, 6.816, 7.03], [3.56, 8.816, 1.062], [7.997, 0.341, 1.973], [10.661, 8.854, 4.706], [8.847, 6.307, 9.794], [5.242, 4.019, 5.731], [4.87, 6.711, 5.392], [7.439, 9.263, 7.289], [5.285, 1.259, 0.85], [2.049, 6.547, 5.764], [1.789, 0.885, 0.835], [7.283, 4.858, 4.024], [5.006, 9.585, 6.03], [3.309, 3.381, 0.511], [6.205, 9.6, 3.603], [9.707, 2.812, 4.835], [8.729, 3.651, 10.235], [1.837, 3.933, 5.696], [1.056, 6.216, 8.347], [3.766, 0.58, 3.534], [6.28, 8.9, 10.918], [0.418, 3.913, 0.238], [8.943, 8.688, 2.288], [3.895, 0.249, 9.405], [7.293, 1.228, 7.146], [7.715, 7.474, 5.022], [1.326, 0.097, 8.957], [0.358, 0.761, 3.117], [4.154, 8.116, 8.799]], "Sn": [[0.317, 2.22, 1.505], [3.549, 5.182, 5.483], [5.001, 7.436, 0.547], [2.817, 9.642, 8.708], [9.798, 5.238, 0.288], [9.105, 8.477, 6.032], [0.359, 5.506, 6.554], [1.784, 7.701, 0.758]], "Zn": [[7.433, 8.02, 3.207], [5.693, 8.243, 7.44], [6.919, 5.493, 1.976], [2.836, 1.731, 10.37]]}}, "run_times": ["r²SCAN response to a field in our DFT code, 4 runs (97 to 99 atoms): 30 to 36 s each on one H100."]}